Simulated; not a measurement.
{"material": "amorphous SiO₂/largely crystalline HfO₂ with an oxide layer of 50% Ba and 50% P", "family": "dipole layers between amorphous silica and largely crystalline hafnia", "design": {"dopant": "P", "codopant": "Ba", "share": 50}, "added_cations_1e14_per_cm2": {"Ba": 3.63, "P": 3.63}, "method": "Learned potentials made this structure. NEP89 quenched the two films, and PET-MAD relaxed them, and then, with every mass set to 25 u, melted the middle of the stack at 5000 K, held it at 3200 K for 4.5 ps, cooled it to 1400 K in 9 ps and then to 100 K, and relaxed it. r²SCAN at 500 eV (PAW, Γ point, dipole correction) then relaxed it for up to 12 steps, towards 0.12 eV/Å. Atoms tagged 0 stayed where the potentials put them, and those tagged 2 moved as one body. The undoped stacks' and crystalline oxides' values were calculated beforehand in the DFT code, with the same PAW files. A threshold shift is the vacuum step of a blank, which is the same stack with a layer of HfO₂, less this stack's. In trials with P alone, no chain of bonds joined the silica to the hafnia in 3 of 16 cells. The shift of such a cell is that of two separate faces with the oxide between them, and not of a bonded gate stack.", "check_against_measurements": "This method missed its check: for six elements, differences between mean shifts were 0.32 V off, where 0.25 was allowed and predicting no change gives 0.44. That supports a large change's direction, and not its size. The other quantities are unchecked. No measured shift was compared for Ba. No measured shift was compared for P.", "limits": "There is no silicon channel, gate metal or fixed charge, and the layer was put at the interface by hand. The potentials have no explicit long-range electrostatics. PET-MAD's energies favour large dipoles more than r²SCAN's do, so it probably exaggerates differences between layers. The slab's free faces can set its gap. The melt's height is fixed by an assumed volume for each oxide, which the added thickness mostly repeats.", "note": "This is one small glass. Its step scatters from glass to glass by 0.6 to 1.2 V, depending on the layer, so only the mean of many is a prediction. A state's shares are as the DFT code divides it among the atoms, and another division would give other shares.", "zero_of_the_shifts": "The blank only adds HfO₂ to HfO₂, which should shift nothing, yet its vacuum step lies 0.26 ± 0.05 V from that of the stack with no layer, for an unknown cause. So the zero of these shifts is unsure by about that much, and those from the blank were mostly more negative than the measured ones.", "threshold_shift_of_all_cells_V": {"mean": -0.84, "standard_error": 0.082, "cells": 128, "mean_from_the_stack_with_no_layer": -0.575}, "r2SCAN": {"vacuum_step_hafnia_less_silica_eV": -0.845, "slab_gap_eV": 4.201, "highest_filled_state_shares": {"O": 0.93, "Si": 0.0, "Hf": 0.05, "P": 0.0, "Ba": 0.02}, "lowest_empty_state_shares": {"O": 0.39, "Si": 0.0, "Hf": 0.61, "P": 0.0, "Ba": 0.0}, "threshold_shift_V": -0.996, "largest_force_left_eV_per_angstrom": 0.055, "dopants": {"Ba": {"effective_coordination_number": 6.23, "oxygen_bond_angstrom": 2.777, "share_of_its_oxygens_on_Si": 0.32, "share_of_its_oxygens_on_Hf": 0.42}, "P": {"effective_coordination_number": 3.93, "oxygen_bond_angstrom": 1.54, "share_of_its_oxygens_on_Si": 0.0, "share_of_its_oxygens_on_Hf": 0.69}}, "Si_O_Si_bridges": 47, "oxygens_on_one_Si": 2, "O_O_bonds": 0}, "structure_from_the_learned_potentials": {"cell_angstrom": [10.5, 10.5, 30.0], "elements": "O Si O Si O O Si Si O Si O Si O O O O Si O O O O Si Si O O O Si O O O O O Si O O O O Si O O O O Si O O Si Si Si O O O Si O O Si O O O O O O Si Si O O O O O Si Si Si Si O Hf O O Hf O O O Hf Hf O O O Hf O Hf O Hf O O Hf O O O O Hf O O O O O Hf Hf O O Hf Hf O O Hf Hf O Hf O O Hf O O O O O O O O Hf O Hf O Hf O O O O O O Hf O O O Hf Hf Hf O O O P O O O P Ba Ba P O O O O Ba P O Ba O O O", "tags": "0011100001111100010101111001100101010111011010111111001101100000000000111122222221121211112122221211111121212222222221211112222111221212111121111111111111111111111111", "positions_angstrom": [[10.264, 2.8, 5.35], [2.263, 7.018, 6.895], [6.005, 7.036, 14.583], [7.77, 0.437, 12.171], [2.555, 5.812, 10.882], [3.798, 2.827, 8.14], [10.419, 5.594, 7.39], [8.931, 3.667, 5.859], [3.517, 6.931, 5.892], [5.505, 6.935, 13.1], [5.649, 1.8, 9.749], [4.271, 2.628, 9.648], [8.156, 4.513, 11.548], [5.158, 9.785, 10.536], [2.628, 7.058, 8.475], [5.298, 7.05, 7.716], [6.586, 6.3, 8.308], [6.97, 10.17, 13.291], [7.691, 7.498, 8.373], [8.887, 6.766, 10.553], [1.378, 5.684, 6.712], [0.137, 1.101, 12.033], [4.18, 9.372, 11.696], [8.829, 2.608, 9.735], [0.639, 0.234, 10.756], [4.754, 1.205, 6.198], [3.985, 2.627, 6.535], [4.759, 8.394, 12.836], [9.388, 0.219, 12.58], [5.816, 10.239, 8.169], [1.142, 0.468, 5.98], [3.753, 0.319, 12.449], [9.658, 3.0, 8.42], [3.091, 1.817, 10.451], [2.437, 2.69, 5.987], [1.528, 1.41, 12.832], [10.167, 6.987, 8.167], [7.592, 5.93, 11.037], [4.5, 5.701, 12.607], [7.485, 0.093, 10.561], [7.506, 3.908, 5.073], [0.908, 8.002, 10.267], [6.112, 0.236, 9.696], [3.308, 9.922, 7.29], [10.131, 2.636, 11.842], [5.055, 7.336, 6.128], [0.402, 9.486, 9.768], [9.067, 7.601, 9.178], [6.534, 5.729, 9.818], [7.594, 2.072, 12.109], [9.351, 9.153, 9.481], [3.659, 4.778, 11.575], [1.452, 8.335, 6.387], [1.031, 9.946, 8.387], [2.357, 7.261, 10.088], [4.457, 4.074, 10.36], [5.306, 8.948, 5.905], [1.731, 5.837, 18.992], [3.189, 8.406, 10.868], [5.923, 6.235, 5.263], [10.247, 4.506, 8.572], [1.723, 9.815, 6.965], [6.281, 4.722, 5.834], [6.855, 5.044, 7.323], [4.933, 3.802, 5.906], [8.547, 2.899, 7.242], [9.44, 5.187, 6.169], [0.447, 2.175, 7.835], [0.943, 2.064, 6.266], [4.836, 10.209, 6.863], [2.928, 1.73, 12.063], [8.636, 3.007, 11.307], [3.776, 2.051, 15.575], [0.723, 9.359, 19.376], [0.615, 6.386, 24.864], [0.61, 8.828, 24.925], [9.364, 2.44, 24.503], [2.36, 6.436, 22.905], [4.11, 6.385, 24.862], [2.362, 1.188, 22.921], [2.36, 7.682, 24.494], [4.38, 3.84, 19.628], [9.573, 5.495, 19.212], [9.361, 9.16, 23.112], [7.572, 7.871, 20.266], [5.863, 2.44, 24.503], [5.215, 8.441, 19.27], [5.889, 1.169, 20.67], [9.448, 10.272, 19.426], [2.225, 6.552, 20.813], [5.858, 6.44, 22.904], [0.485, 2.555, 21.098], [0.614, 5.023, 23.387], [2.361, 3.906, 23.106], [7.612, 8.828, 24.927], [0.612, 3.585, 24.922], [8.285, 0.378, 17.184], [9.361, 7.684, 24.496], [7.636, 0.424, 21.359], [5.505, 5.527, 19.202], [6.494, 0.321, 18.976], [1.272, 8.424, 17.482], [4.151, 2.238, 20.931], [9.224, 6.753, 20.691], [4.112, 10.275, 23.403], [2.718, 8.479, 19.742], [9.364, 6.436, 22.908], [0.387, 3.946, 19.588], [7.613, 10.276, 23.406], [5.863, 3.911, 23.108], [7.613, 1.143, 24.88], [2.362, 2.438, 24.503], [0.612, 10.275, 23.404], [9.365, 3.906, 23.104], [7.615, 5.022, 23.385], [0.615, 1.141, 24.88], [4.11, 8.826, 24.924], [9.475, 1.177, 20.818], [4.113, 1.14, 24.879], [9.159, 2.554, 19.33], [3.902, 5.173, 21.189], [2.312, 3.286, 19.548], [1.861, 0.487, 19.113], [5.863, 9.164, 23.116], [7.615, 3.585, 24.918], [5.862, 1.192, 22.921], [5.861, 7.682, 24.494], [9.597, 7.955, 18.588], [0.244, 6.497, 17.742], [0.675, 10.491, 21.294], [4.111, 5.022, 23.386], [2.361, 9.161, 23.112], [7.625, 5.469, 21.295], [9.363, 1.187, 22.922], [0.533, 7.795, 20.795], [7.61, 6.388, 24.858], [4.133, 3.475, 17.648], [2.211, 1.556, 20.715], [0.652, 5.222, 21.266], [4.939, 4.279, 15.491], [4.111, 3.583, 24.919], [7.588, 2.011, 17.958], [7.783, 9.284, 18.43], [6.035, 6.604, 20.732], [3.157, 3.39, 12.453], [7.026, 8.431, 16.886], [10.002, 3.842, 14.967], [9.54, 4.326, 16.307], [1.727, 6.523, 16.111], [6.863, 6.783, 12.187], [6.238, 2.805, 19.569], [4.131, 8.778, 20.263], [5.186, 10.265, 15.181], [8.505, 8.255, 14.762], [1.787, 8.111, 15.988], [0.735, 8.591, 15.026], [8.329, 3.606, 16.876], [6.019, 2.168, 16.604], [9.323, 5.886, 16.316], [5.045, 6.612, 16.851], [4.75, 3.007, 16.292], [4.234, 7.704, 21.371], [2.053, 3.982, 15.0], [4.236, 10.186, 20.943], [0.279, 4.213, 17.334], [3.221, 8.568, 15.82]]}, "structure_after_r2SCAN": {"cell_angstrom": [10.5, 10.5, 30.0], "elements": "O Si O Si O O Si Si O Si O Si O O O O Si O O O O Si Si O O O Si O O O O O Si O O O O Si O O O O Si O O Si Si Si O O O Si O O Si O O O O O O Si Si O O O O O Si Si Si Si O Hf O O Hf O O O Hf Hf O O O Hf O Hf O Hf O O Hf O O O O Hf O O O O O Hf Hf O O Hf Hf O O Hf Hf O Hf O O Hf O O O O O O O O Hf O Hf O Hf O O O O O O Hf O O O Hf Hf Hf O O O P O O O P Ba Ba P O O O O Ba P O Ba O O O", "tags": "0011100001111100010101111001100101010111011010111111001101100000000000111122222221121211112122221211111121212222222221211112222111221212111121111111111111111111111111", "positions_angstrom": [[10.264, 2.8, 5.35], [2.263, 7.018, 6.895], [5.864, 6.914, 14.537], [7.688, 0.436, 12.183], [2.453, 5.768, 10.852], [3.798, 2.827, 8.14], [10.419, 5.594, 7.39], [8.931, 3.667, 5.859], [3.517, 6.931, 5.892], [5.426, 6.89, 13.041], [5.598, 1.778, 9.778], [4.222, 2.602, 9.659], [8.14, 4.518, 11.553], [5.104, 9.757, 10.515], [2.628, 7.058, 8.475], [5.298, 7.05, 7.716], [6.586, 6.3, 8.308], [6.853, 10.168, 13.274], [7.691, 7.498, 8.373], [8.865, 6.763, 10.549], [1.378, 5.684, 6.712], [0.061, 1.073, 12.033], [4.127, 9.343, 11.674], [8.824, 2.619, 9.736], [0.591, 0.222, 10.758], [4.754, 1.205, 6.198], [3.985, 2.627, 6.535], [4.702, 8.365, 12.818], [9.306, 0.213, 12.582], [5.816, 10.239, 8.169], [1.142, 0.468, 5.98], [3.669, 0.273, 12.42], [9.658, 3.0, 8.42], [3.031, 1.789, 10.442], [2.437, 2.69, 5.987], [1.456, 1.372, 12.834], [10.167, 6.987, 8.167], [7.568, 5.927, 11.033], [4.431, 5.682, 12.525], [7.442, 0.07, 10.568], [7.506, 3.908, 5.073], [0.872, 7.997, 10.26], [6.074, 0.221, 9.708], [3.308, 9.922, 7.29], [10.085, 2.622, 11.857], [5.055, 7.336, 6.128], [0.379, 9.483, 9.758], [9.064, 7.6, 9.179], [6.524, 5.709, 9.806], [7.531, 2.073, 12.088], [9.332, 9.158, 9.456], [3.562, 4.741, 11.551], [1.452, 8.335, 6.387], [1.031, 9.946, 8.387], [2.306, 7.231, 10.083], [4.393, 4.051, 10.355], [5.306, 8.948, 5.905], [1.226, 5.551, 18.827], [3.161, 8.352, 10.852], [5.923, 6.235, 5.263], [10.247, 4.506, 8.572], [1.723, 9.815, 6.965], [6.281, 4.722, 5.834], [6.855, 5.044, 7.323], [4.933, 3.802, 5.906], [8.547, 2.899, 7.242], [9.44, 5.187, 6.169], [0.447, 2.175, 7.835], [0.943, 2.064, 6.266], [4.836, 10.209, 6.863], [2.858, 1.696, 12.058], [8.592, 3.001, 11.313], [3.335, 1.792, 15.362], [0.232, 9.079, 19.213], [0.096, 6.098, 24.688], [0.09, 8.54, 24.749], [8.845, 2.152, 24.326], [1.841, 6.147, 22.729], [3.591, 6.097, 24.686], [1.842, 0.9, 22.745], [1.841, 7.393, 24.318], [3.867, 3.557, 19.436], [9.078, 5.218, 19.029], [8.842, 8.872, 22.936], [7.084, 7.596, 20.138], [5.344, 2.152, 24.327], [4.738, 8.138, 19.145], [5.37, 0.895, 20.496], [8.97, 10.028, 19.229], [1.716, 6.264, 20.641], [5.339, 6.151, 22.728], [-0.028, 2.276, 20.919], [0.094, 4.734, 23.211], [1.842, 3.618, 22.93], [7.093, 8.54, 24.751], [0.093, 3.296, 24.745], [7.761, 0.105, 16.997], [8.842, 7.396, 24.319], [7.122, 0.124, 21.166], [4.997, 5.246, 19.043], [5.972, 0.063, 18.792], [0.751, 8.163, 17.28], [3.638, 1.96, 20.749], [8.735, 6.45, 20.527], [3.592, 9.986, 23.227], [2.23, 8.179, 19.542], [8.845, 6.148, 22.732], [-0.12, 3.657, 19.407], [7.094, 9.988, 23.229], [5.344, 3.622, 22.932], [7.094, 0.854, 24.704], [1.843, 2.149, 24.327], [0.092, 9.986, 23.228], [8.846, 3.618, 22.928], [7.096, 4.734, 23.208], [0.096, 0.852, 24.704], [3.59, 8.538, 24.747], [8.963, 0.901, 20.647], [3.594, 0.852, 24.702], [8.635, 2.276, 19.165], [3.39, 4.883, 21.009], [1.804, 3.0, 19.365], [1.395, 0.192, 18.953], [5.344, 8.876, 22.94], [7.096, 3.297, 24.742], [5.343, 0.904, 22.745], [5.342, 7.394, 24.318], [9.113, 7.682, 18.436], [-0.238, 6.222, 17.563], [0.161, 10.216, 21.116], [3.592, 4.734, 23.21], [1.841, 8.872, 22.936], [7.111, 5.187, 21.115], [8.843, 0.898, 22.746], [0.037, 7.518, 20.638], [7.091, 6.099, 24.682], [3.634, 3.232, 17.433], [1.704, 1.278, 20.546], [0.126, 4.946, 21.088], [4.477, 4.023, 15.274], [3.592, 3.295, 24.743], [7.098, 1.747, 17.786], [7.281, 9.014, 18.367], [5.524, 6.327, 20.572], [3.043, 3.366, 12.42], [6.566, 8.176, 16.827], [9.516, 3.545, 14.796], [9.061, 4.049, 16.129], [1.269, 6.254, 15.947], [6.805, 6.789, 12.153], [5.72, 2.529, 19.397], [3.624, 8.481, 20.101], [4.893, 10.02, 15.212], [8.243, 8.307, 14.792], [1.401, 7.833, 15.842], [0.465, 8.374, 14.8], [7.846, 3.343, 16.702], [5.545, 1.942, 16.43], [8.86, 5.609, 16.14], [4.698, 6.306, 16.666], [4.276, 2.764, 16.085], [3.702, 7.425, 21.223], [1.564, 3.714, 14.85], [3.722, 9.892, 20.763], [-0.203, 3.924, 17.155], [2.859, 8.242, 15.784]]}, "run_times": ["melt and quench of 2 cells with the learned potential PET-MAD, 64 runs (166 atoms): 2,567 to 7,205 s each on 4 vCPUs (AMD EPYC, Intel Xeon).", "r²SCAN relaxation, 128 runs (166 atoms): 124 to 1,775 s each on 16 vCPUs (AMD EPYC, Intel Xeon).", "HSE06 single point, 4 runs (166 atoms): 391 to 830 s each on 16 vCPUs (AMD EPYC)."]}